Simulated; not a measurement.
{"film": "amorphous In–Zn oxide (In:Zn = 1:1)", "defect": "one H in an oxygen vacancy", "method": "Plane-wave PAW DFT in VASP 6.6.1, with the potentials In_d, Ga_d_GW, Zn, O and H, at 450 eV, in a periodic amorphous cell of about 72 metal atoms, made self-consistent at the one k-point (¼, ¼, ¼). Each run begins with a rough one in PBEsol, which in a charged cell gives a BRMIX warning, as it starts from neutral atoms. Every run is a single point at a structure that r²SCAN relaxed in our DFT code, in a cell that a learned potential had quenched. A defect's structure is a minimum from a search about one site. It needn't be the lowest there, nor its charge the stable one. The cell has one defect for about 100 O, and a uniform background cancels any charge. Its O are matched to the perfect film's by the least movement, which also names any vacant site, and a distance from the defect is from the nearest of that site and its H. r²SCAN and LAK are meta-GGAs, and HSE06 is a screened hybrid. A quadrupole coupling, as NMR sees it, is C_Q = eQV_zz/h, where V_zz is the largest principal value in size of the electric field gradient at the nucleus, with the atoms at rest and no spin. η is that tensor's asymmetry, from 0 to 1, and near 1 the sign of C_Q means little. Q is 2.85783 for ²H, −25.58 for ¹⁷O, 772 for ¹¹⁵In, 107 for ⁷¹Ga and 122 for ⁶⁷Zn, in mb (Pyykkö, Mol. Phys. 116, 1328, 2018), the last good to 8%. The cores are frozen, so their polarisation is left out. The atoms described are any H, any hydroxyl's O, the nearest metal to any H on metal and, where electrons are trapped, the nearby metal or pair of metals whose spheres gain most s electrons in r²SCAN. Beside an H, those must also match the metals that hold the electrons in our DFT code. If that leaves no O or no metal, the most changed one is added, which is that within 4 Å whose 1s level the defect moves most, up or down. In, Ga and Zn count as bonded to O within 2.65, 2.35 and 2.5 Å, and to H within 2.45, 2.2 and 2.25, and H to O within 1.3.", "film's_making": "The film is modelled by 7 cubic, periodic and stoichiometric cells of 162 atoms, with no surface and no hydrogen of their own. A learned potential cooled each from a melt, at 10 K/ps from 1,900 to 700 K, at no pressure. 5 more of this film's cells were dropped for beginning to crystallise. r²SCAN relaxed the cells to zero pressure, though a cube keeps a shear stress of about 1 GPa, and aged them: it put a vacancy (neutral, and +2) or a proton at each O, or a hydride beside each metal atom, relaxed, undid that and relaxed again, and kept any form that was over 0.04 eV lower with no O–O or metal–metal bond. A wider search can still find lower ones. A sputtered or ALD film isn't made so, and its structure may differ.", "known_errors": "Against PySCF's r²SCAN with all electrons in 11 small molecules, the gradients at In, Ga and Zn were on average 10 to 12% too small with the usual potentials, and 2 to 4% with semicore ones, which free the next s and p shells. With either they were about 4% too small at O, and 3% too large at H. In four cells of amorphous InGaZnO₄, semicore potentials raised In's by 10%, Ga's by 9% and Zn's by 4%. No value here is corrected for that. In five defects' cells with the usual potentials, a cutoff of 600 eV or four k-points moved an element's in r²SCAN by under 1% on average. No larger cell was tried, and no second code has repeated a film.", "lab_check": "Against seven measured couplings of Zn, Ga and O in crystalline oxides and hydroxides, r²SCAN's median miss was 20%, which misses our bar of 15%, LAK's 20% and HSE06's 18%. r²SCAN's were 20 to 26% too small at three Ga, 43% at the one Zn, and up to 17% too large at three O. With semicore potentials, which we tried afterwards, its median miss was 18%. We found none at In or H, or in a film.", "series": "Quadrupole couplings: single H atoms in oxygen vacancies in amorphous In–Zn oxide (In:Zn = 1:1)", "cell": {"name": "cell 2, site 75", "atoms_with_no_defect": "In36 Zn36 O90", "side_Å": 12.77, "film's_density_g/cm³": 6.32}, "charge": "+1", "hydrogen_is": "H on metal", "metals_about_the_vacant_site_in_the_perfect_film": "In3Zn", "atoms_within_4_Å_of_the_defect_or_described_below,_by_their_numbers_in_this_cell,_xyz_in_Å": "the vacant site: 0.41 -0.06 0.17; H 161: 0.00 0.00 0.00; Zn 64: 0.16 1.16 -1.22; In 20: -1.59 0.02 1.18; In 14: 1.61 -2.27 -0.32; In 7: 2.80 1.06 0.67; Zn 58: 1.45 -1.06 2.51; O 77: 2.11 1.61 -1.20; O 155: 2.94 -1.03 0.82; O 112: -2.69 0.36 -0.78; O 156: -0.65 1.93 2.08; O 104: 0.74 -2.64 1.55; O 158: 2.01 -1.24 -2.15; O 90: -0.34 -2.79 -1.24; O 91: -0.75 2.81 -1.01; O 159: 2.09 0.85 2.62; O 109: -0.51 -0.79 3.13; O 86: 0.36 1.10 -3.14; Zn 55: 0.31 -1.64 -2.92; O 82: -2.46 -1.98 1.34; Zn 45: -0.80 3.34 0.85; In 17: -2.82 -1.17 -2.24; Zn 41: 2.40 0.72 -2.98; O 89: -3.38 0.87 1.91; Zn 61: -2.56 2.63 -1.57", "nuclei": [{"nucleus": "²H of atom 161", "is": "an H on metal", "neighbours_(and_how_many_O_each_metal_has)": "Zn at 1.69 Å (3 O), In at 1.98 Å (5 O); nearest O at 2.82 and 2.91 Å", "C_Q_MHz": {"r²SCAN": 0.044, "LAK": 0.045, "HSE06": 0.046}, "η": {"r²SCAN": 0.58, "LAK": 0.6, "HSE06": 0.58}}, {"nucleus": "¹⁷O of atom 77", "is": "the most changed O within 4 Å", "neighbours_(and_how_many_O_each_metal_has)": "Zn at 2.00 Å (3 O), Zn at 2.02 Å (5 O), In at 2.06 Å (5 O), In at 2.14 Å (5 O)", "from_the_defect_Å": 2.75, "in_the_perfect_film": "Zn at 1.98 Å (5 O), Zn at 2.05 Å (4 O), In at 2.08 Å (6 O), In at 2.11 Å (5 O)", "moved_from_there_Å": 0.16, "in_the_perfect_film_in_r²SCAN": {"C_Q_MHz": 2.34, "η": 0.78}, "C_Q_MHz": {"r²SCAN": -2.37, "LAK": -2.28, "HSE06": -2.47}, "η": {"r²SCAN": 0.82, "LAK": 0.76, "HSE06": 0.85}}, {"nucleus": "⁶⁷Zn of atom 64", "is": "the nearest metal to an H on metal", "neighbours": "O at 1.90, 1.94 and 2.00 Å; H at 1.69 Å; nearest metal Zn at 2.88 Å", "from_the_defect_Å": 1.69, "in_the_perfect_film": "O at 1.92, 1.93, 1.93 and 2.05 Å; nearest metal Zn at 2.86 Å", "moved_from_there_Å": 0.09, "in_the_perfect_film_in_r²SCAN": {"C_Q_MHz": 23.7, "η": 0.58}, "C_Q_MHz": {"r²SCAN": 16.1, "LAK": 16.5, "HSE06": 16.8}, "η": {"r²SCAN": 0.21, "LAK": 0.19, "HSE06": 0.19}}], "other_atoms_within_4_Å": {"columns": "the atom (and its neighbours), its distance from the defect in Å, C_Q in MHz in the perfect film in r²SCAN, the same here in r²SCAN, LAK and HSE06, and η here in r²SCAN", "rows": ["In 20 (5 O and 1 H, was 6 O) 1.98 -205 -115 -115 -118 0.70", "In 14 (5 O, was 6 O) 2.56 -138 -157 -157 -168 0.96", "In 7 (5 O, was 6 O) 2.69 -250 207 206 216 0.94", "Zn 58 (5 O) 2.75 -14.7 -16.2 -16.6 -16.6 0.76", "O 155 (In3Zn) 2.79 2.61 2.95 2.75 3.15 0.71", "O 112 (In3Zn) 2.82 3.38 -3.39 -3.21 -3.56 0.92", "O 156 (InZn3) 2.91 -1.67 1.43 1.38 1.44 0.48", "O 104 (In2Zn2) 2.94 1.47 1.54 1.41 -1.69 0.94", "O 158 (InZn3) 3.05 4.33 4.24 4.01 4.40 0.21", "O 90 (In3Zn) 3.07 -2.61 -2.70 -2.55 -2.86 0.37", "O 91 (InZn3) 3.08 -1.13 -1.35 -1.28 -1.44 0.42", "O 159 (In2Zn2) 3.11 -1.81 -1.80 -1.69 -1.96 0.66", "O 109 (In3Zn) 3.18 1.79 -1.95 1.87 -2.07 0.99", "O 86 (Zn4) 3.35 1.88 2.31 2.19 2.37 0.92", "Zn 55 (4 O) 3.37 30.6 -28.1 -28.5 -29.4 0.85", "O 82 (In4) 3.43 1.70 1.68 1.58 1.76 0.94", "Zn 45 (4 O) 3.54 29.8 26.4 26.8 27.1 0.81", "In 17 (5 O) 3.78 232 221 220 234 0.90", "Zn 41 (5 O) 3.81 14.0 17.8 18.2 17.9 0.28", "O 89 (In2Zn2) 3.98 2.73 2.87 2.72 2.99 0.17", "Zn 61 (5 O) 3.99 22.1 22.5 23.1 23.1 0.06"]}, "run_times": ["r²SCAN ground state, with core levels and field gradients, in VASP, 2 runs (162 atoms): 408 to 1,083 s each on 16 vCPUs (AMD EPYC).", "LAK ground state, with core levels and field gradients, in VASP (162 atoms): 589 s on 16 vCPUs (Intel Xeon).", "HSE06 ground state, with core levels and field gradients, in VASP (162 atoms): 1,922 s on 16 vCPUs (AMD EPYC)."]}